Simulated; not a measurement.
{"formula": "Ca2Pd5Au12", "space_group": "R-3m", "property": "relaxed structure and formation energy", "method": {"name": "r²SCAN", "program": "dft", "known_error": "On alloys and other crystals with few anions or none in our tests, it missed measured formation enthalpies by 0.05 eV per atom and volumes by 1.5% on average. Its competing phases and elements may have used any of our builds. Put on one zero, their energies agreed within 0.13 meV per atom in nine of ten, but about one magnetic run in fifty ended in another state."}, "notes": ["A learned potential took the relaxation's first steps, and DFT finished it. No distortion of lower symmetry was looked for, except any that an order of spins or orbitals brings, so the crystal may be unstable against one.", "The values with spin–orbit coupling rest on a further run, with no atom moved. All the others leave it out.", "The hull is built from a list of measured and predicted phases of these elements, in the same method. Most of those were relaxed by a learned potential and then loosely by DFT, which in a few left the potential's cell as it was.", "In our tests the cohesive energies of 22 transition metals missed by 0.4 eV per atom on average, and a compound carries its elements' errors in proportion.", "The states at the Fermi level are averaged over about 0.1 eV.", "A label such as Pd1 counts that element's sites, in the structure's order.", "The formation energy is relative to fcc Ca, fcc Pd (ferromagnetic in r²SCAN, unlike the real metal; the moments lower that metal by about 10 meV per Pd atom) and fcc Au.", "Our list of phases has no other structure of this formula, so none was compared."], "structure": {"cell": {"a": 9.44, "c": 13.825}, "sites": [["Ca", "6c", 0, 0, 0.3242], ["Pd", "6c", 0, 0, 0.1006], ["Pd", "9d", 0.5, 0, 0.5], ["Au", "18f", 0.303, 0, 0], ["Au", "18h", 0.1662, 0.8338, 0.1811]], "relaxed_in": "r²SCAN", "before_relaxation": {"source": "a calculated one from the Alexandria database", "space_group": "R-3m", "cell": {"a": 9.508, "c": 14.049}, "sites": [["Ca", "6c", 0, 0, 0.3223], ["Pd", "6c", 0, 0, 0.0999], ["Pd", "9d", 0.5, 0, 0.5], ["Au", "18f", 0.3015, 0, 0], ["Au", "18h", 0.1665, 0.8335, 0.1824]]}}, "values": {"formation_energy_eV_per_atom": -0.331, "energy_above_hull_meV_per_atom": 29, "cohesive_energy_eV_per_atom": 3.79, "band_gap_eV": 0.0, "states_at_fermi_level_per_eV_per_atom": 0.31, "unenhanced_sommerfeld_coefficient_mJ_per_K2_per_mol_of_atoms": 0.72, "density_g_per_cm3": 13.89, "volume_Å3_per_atom": 18.72, "magnetic_order": "none", "formation_energy_with_spin_orbit_eV_per_atom": -0.337, "band_gap_with_spin_orbit_eV": 0.0, "states_at_fermi_level_with_spin_orbit_per_eV_per_atom": 0.31, "dimensions_of_bonding": 3, "is_polar": false, "nearest_neighbours_Å": {"Pd–Au": 2.72, "Pd–Pd": 2.78, "Ca–Pd": 3.09}, "neighbours": {"Ca": "4 Pd (1 at 3.09 and 3 at 3.49 Å) and 15 Au at 3.30 to 3.79 Å", "Pd1": "4 Pd (1 at 2.78 and 3 at 2.87 Å), 9 Au (3 at 2.94 and 6 at 3.18 Å) and 1 Ca at 3.09 Å", "Pd2": "8 Au (4 at 2.72 and 4 at 2.73 Å), 2 Pd at 2.87 Å and 2 Ca at 3.49 Å [icosahedron]", "Au1": "4 Pd (2 at 2.72 and 2 at 3.18 Å), 6 Au (2 at 2.81, 2 at 2.86 and 2 at 2.89 Å) and 2 Ca at 3.30 Å", "Au2": "3 Pd (2 at 2.73 and 1 at 2.94 Å), 6 Au (2 at 2.76, 2 at 2.81 and 2 at 2.89 Å) and 3 Ca (1 at 3.36, 1 at 3.53 and 1 at 3.79 Å)"}, "lowest_mixture_of_other_formulas": [{"formula": "CaPd2Au4", "space_group": "I4/mmm", "share_of_atoms": 0.469, "formation_energy_eV_per_atom": -0.456, "structure_is_from": "OQMD"}, {"formula": "Ca2Pd3Au9", "space_group": "C222", "share_of_atoms": 0.268, "formation_energy_eV_per_atom": -0.447, "structure_is_by_analogy": true}, {"formula": "Pd3Au8", "space_group": "C2/m", "share_of_atoms": 0.263, "formation_energy_eV_per_atom": -0.099, "structure_is_from": "Alexandria"}], "energy_above_that_mixture_meV_per_atom": 29}, "notes_on_the_results": {"notes": ["The relaxed crystal is itself among the listed phases, one from Alexandria.", "No lower state came from starting with parallel or opposed spins."]}, "run_times": {"relaxation_and_ground_state": ["The learned potential PET-MAD, first guess at the structure, which DFT may not use (19 atoms): 18 s on 4 vCPUs (AMD EPYC).", "r²SCAN single point, 9 runs: from 14 s (19 atoms, 108 k-points, light settings) to 2.5 min (38 atoms, 4×4×4 k-mesh, spin-polarised, light settings) on 4 vCPUs, summing to 7.5 min.", "r²SCAN single point, 3 runs (19 atoms): from 16 s to 32 s (both of those: 108 k-points, spin-polarised, light settings) on 16 vCPUs, summing to 66 s.", "r²SCAN relaxation (19 atoms, 112 k-points, 6 steps): 34 s on 4 vCPUs (Intel Xeon 6975P-C).", "r²SCAN single point with band energies (19 atoms, 175 k-points, bands at 101 k-points): 64 s on 4 vCPUs (Intel Xeon 6975P-C).", "r²SCAN single point with density of states (19 atoms, 54 k-points, 432-point k-mesh for the density of states): 28 s on 4 vCPUs (AMD EPYC 9R45).", "r²SCAN+SOC single point with density of states (19 atoms, 54 k-points, 432-point k-mesh for the density of states): 47 s on 16 vCPUs (AMD EPYC).", "Together these used 70 vCPU-minutes."]}}